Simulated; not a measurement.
{"formula": "Ti6IrTe2", "space_group": "P-62m", "property": "electric field gradients and quadrupole couplings", "method": {"name": "r²SCAN", "program": "dft", "known_error": "These runs use's own PAW data, which differ from the ground state's."}, "notes": ["The gradients are for atoms at rest. Vzz is the tensor's principal value of largest size. A coupling is the size of eQVzz/h, for the isotope's tabulated quadrupole moment Q (Stone, IAEA, INDC(NDS)-0833, 2021). A site's number counts its element's sites in the structure's order.", "Spin–orbit coupling is left out, which can move the gradients at and beside Ir and Te. In our tests it moved some heavy elements' by next to nothing, and Bi's in Bi₂Se₃ by over half."], "caution": "Some of these results are doubtful; see the notes after them.", "structure": {"cell": {"a": 7.286, "c": 3.509}, "sites": [["Ti", "3f", 0.4036, 0, 0], ["Ti", "3g", 0.751, 0, 0.5], ["Ir", "1a", 0, 0, 0], ["Te", "2d", "1/3", "2/3", 0.5]], "relaxed_in": "r²SCAN", "starting_structure": "a calculated one from the Open Quantum Materials Database"}, "values": {"sites": {"Ti1": {"Vzz_1e21_V_per_m2": -4.73, "asymmetry": 0.74, "isotope": "49Ti", "quadrupole_coupling_size_MHz": 28.2, "highest_NQR_line_MHz": 5.69}, "Ti2": {"Vzz_1e21_V_per_m2": 2.97, "asymmetry": 0.68, "isotope": "49Ti", "quadrupole_coupling_size_MHz": 17.8, "highest_NQR_line_MHz": 3.62}, "Ir": {"Vzz_1e21_V_per_m2": 36.3, "asymmetry": 0.0, "Vzz_axis": "along c", "isotope": "191Ir", "quadrupole_coupling_size_MHz": 716, "highest_NQR_line_MHz": 358}, "Te": {"Vzz_1e21_V_per_m2": -3.79, "asymmetry": 0.0}}}, "ground_state": {"method": "r²SCAN", "program": "dft", "energy_above_hull_meV_per_atom": 73, "magnetic_order": "none", "kind_of_order_is_decided_in_this_method": false}, "notes_on_the_results": {"notes": ["By Löwdin's projections in the DFT code, Ir's d orbitals hold 7.93 electrons, and dxy + dx²−y² − (dxz + dyz)/2 − dz² is +0.03, with z along the axis of Vzz. These counts move charge from anions to cations, so they compare only between sites with like neighbours, and to about 0.03 electron. A positive imbalance makes Vzz more positive, but uneven p orbitals, which aren't counted, often outweigh it.", "The gradient at Ir is less sure than the known error says.", "At Ti1, Ti2 and Te, a coarser mesh of k-points may change the gradient by up to a quarter, or by 0.04 × 10²¹ V/m² where it is small."]}, "run_times": {"this_property": ["r²SCAN single point with electric field gradients (9 atoms, 2,783 k-points): 2.3 min on 4 vCPUs (Intel Xeon).", "r²SCAN single point with electric field gradients on a coarser k-mesh as a check (9 atoms, 1,458 k-points): 3.4 min on 4 vCPUs (Intel Xeon).", "r²SCAN single point (9 atoms, 686 k-points): 27 s on 4 vCPUs (AMD EPYC).", "Together these used 25 vCPU-minutes."]}}